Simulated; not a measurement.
{"formula": "Ca3ZrSi2O9", "space_group": "P2_1/c", "property": "relaxed structure and ground state", "method": {"name": "r²SCAN+D3", "program": "dft", "in_general": "The crystal is relaxed with density functional theory in a plane-wave PAW code, using r²SCAN+D3, with spin. That is r²SCAN, a meta-GGA functional, with the D3(BJ) correction for dispersion forces. DFT starts from a learned potential's guess (PET-MAD or PET-OMat) where that lies near the starting structure, and from the starting structure too where the guess goes far. A few collinear magnetic orders are tried wherever a moment survives, and the relaxation keeps the starting symmetry unless such an order lowers it. All this is at 0 K, for perfectly ordered crystals, without zero-point energy, spin–orbit coupling or a Hubbard U. D3 adds an attraction between pairs of atoms, whose strength goes by their elements and their numbers of neighbours. It is used with Becke–Johnson damping and without its three-body term. D4 has one, but its pair terms differ too, since they depend on charges and have other fitted numbers. In the binding between layers, chains or molecules, that difference outweighed the triples in about half of 38 crystals that we compared. For some elements the pairs' strength can change abruptly with the number of neighbours, which put steps of up to 75 meV per atom in the energies of their measured crystals as we scaled the cells. Such steps turned up with Cr, Mn, Fe, Co, Ni, Ge, Mo, Tc, Ru, Pd, In, Sn, W, Re, Tl and Pb, though seldom with some of them."}, "values": {"volume_Å3_per_atom": 12.9, "density_g_per_cm3": 3.53, "formation_energy_eV_per_atom": -3.444, "band_gap_eV": 5.25, "least_direct_gap_eV": 5.31, "magnetic_order": "none"}, "structure": {"cell": {"a": 7.351, "b": 10.137, "c": 10.388, "beta": 91.06}, "sites": [["Ca", "4e", 0.1181, 0.1714, 0.0882], ["Ca", "4e", 0.3647, 0.0792, 0.3874], ["Ca", "4e", 0.3736, 0.6951, 0.3999], ["Zr", "4e", 0.1226, 0.5652, 0.1146], ["Si", "4e", 0.1674, 0.6229, 0.6835], ["Si", "4e", 0.4011, 0.1348, 0.809], ["O", "4e", 0.0858, 0.0056, 0.2536], ["O", "4e", 0.0954, 0.1113, 0.5115], ["O", "4e", 0.1054, 0.7367, 0.2441], ["O", "4e", 0.142, 0.6182, 0.5306], ["O", "4e", 0.3059, 0.5012, 0.2633], ["O", "4e", 0.3432, 0.6089, 0.015], ["O", "4e", 0.355, 0.235, 0.2245], ["O", "4e", 0.3789, 0.1674, 0.959], ["O", "4e", 0.3836, 0.606, 0.7269]], "relaxed_in": "r²SCAN+D3", "starting_structure": "a measured one from the Crystallography Open Database", "before_relaxation": {"space_group": "P2_1/c", "cell": {"a": 7.36, "b": 10.177, "c": 10.451, "beta": 90.87}, "sites": [["Ca", "4e", 0.1198, 0.1744, 0.0884], ["Ca", "4e", 0.3699, 0.0807, 0.3845], ["Ca", "4e", 0.3753, 0.693, 0.4006], ["Zr", "4e", 0.1245, 0.5629, 0.1148], ["Si", "4e", 0.166, 0.624, 0.6811], ["Si", "4e", 0.4, 0.135, 0.8074], ["O", "4e", 0.0825, 0.0033, 0.2541], ["O", "4e", 0.0976, 0.1113, 0.5056], ["O", "4e", 0.1069, 0.7366, 0.2432], ["O", "4e", 0.1391, 0.6206, 0.531], ["O", "4e", 0.3119, 0.501, 0.2603], ["O", "4e", 0.3404, 0.609, 0.0117], ["O", "4e", 0.3557, 0.2356, 0.2253], ["O", "4e", 0.3791, 0.1636, 0.9566], ["O", "4e", 0.3824, 0.6058, 0.7243]]}}, "measured": ["Measured at an unlisted temperature: a = 7.360 Å, b = 10.177 Å, c = 10.451 Å and β = 90.87° (Journal of Solid State Chemistry, 1995; COD 9012205). The relaxed volume is 1.1% smaller. In the measured cell, the relaxed fractional coordinates put every atom within 0.07 Å of its measured place."], "notes_on_the_results": {"notes": ["Relaxed Ca₃ZrSi₂O₉: space group P2_1/c, 60 atoms in the primitive cell, 12.90 Å³ per atom, 3.53 g/cm³", "Neighbours: Ca1 has 7 O (6 at 2.32 to 2.51 and 1 at 3.00 Å). Ca2 has 8 O (7 at 2.31 to 2.68 and 1 at 3.01 Å) and 1 Si at 3.02 Å. Ca3 has 7 O at 2.33 to 2.70 Å. Zr has 6 O at 1.99 to 2.20 Å [ZrO₆ octahedron, uneven bonds, angles 78 to 104°]. Si1 and Si2 have 4 O at 1.60 to 1.66 Å [SiO₄ tetrahedron, angles 99 to 117°]. O1 and O3 have 1 Si at 1.61 to 1.62 Å, 1 Zr at 2.16 to 2.20 Å and 2 Ca at 2.42 to 2.57 Å. O2 has 2 Zr at 2.09 and 2.10 Å (101° apart) and 2 Ca at 2.35 and 2.40 Å. O4 has 1 Si at 1.60 Å and 3 Ca (1 at 2.32, 1 at 2.33 and 1 at 3.00 Å). O5 has 1 Si at 1.61 Å, 1 Zr at 2.13 Å (Si–O–Zr 138°) and 2 Ca at 2.47 and 3.01 Å. O6 has 1 Zr at 1.99 Å and 3 Ca (2 at 2.33 and 1 at 2.38 Å). O7 has 1 Si at 1.62 Å and 3 Ca (1 at 2.31, 1 at 2.32 and 1 at 2.43 Å). O8 has 1 Si at 1.60 Å and 3 Ca (1 at 2.33, 1 at 2.36 and 1 at 2.68 Å). O9 has 2 Si at 1.65 and 1.66 Å (147° apart) and 2 Ca at 2.52 and 2.70 Å. The shortest Si–Si distance is 3.17 Å, Zr–Zr 3.24 Å, Zr–Si 3.26 Å, Ca–Zr 3.32 Å and Ca–Ca 3.44 Å.", "Formation energy: −3.444 eV per atom, from fcc Ca (space group Fm-3m), ω-Zr (space group P6/mmm; r²SCAN+D3 puts this form 16 meV per atom lower than hcp Zr), Si (space group Fd-3m) and O₂ molecules.", "Magnetism: no moments survive from a start with parallel spins.", "Band gap (r²SCAN+D3): 5.25 eV, indirect, from a point near k = (0.5, 0.27, 0) to Γ. The least direct gap is 5.31 eV, at a point near k = (0.5, 0.33, 0). Here k is in the reciprocal axes of the conventional cell."]}, "run_times": {"this_calculation": ["The learned potential PET-MAD, first guess at the structure, which DFT may not use (60 atoms): 19 s on 4 vCPUs (AMD EPYC).", "r²SCAN+D3 single point, 2 runs (60 atoms): 16 s (12 k-points, spin-polarised) and 20 s (54 k-points) on 16 vCPUs (AMD EPYC).", "r²SCAN+D3 relaxation (60 atoms, 12 k-points, 6 steps): 31 s on 16 vCPUs (AMD EPYC).", "r²SCAN+D3 single point with band energies, 2 runs (60 atoms, 12 k-points): 21 s (bands at 15 k-points) and 2.1 min (bands at 60 k-points) on 16 vCPUs (Intel Xeon).", "s-dftd3, D3 dispersion energies at several volumes (60 atoms): 1 s on 4 vCPUs (AMD EPYC).", "Together these used 58 vCPU-minutes."]}}